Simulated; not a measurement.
{"formula": "Yb2GeSe4", "space_group": "P2_1/m", "property": "Bader charges", "method": {"name": "r²SCAN+rVV10, with Bader's analysis of the density", "program": "our DFT code", "known_error": "In our tests on over 100 crystals, our DFT code's and VASP's mean charges of an element differed by 0.01 e in the median, and by about 0.3 e at most, in perchlorates, where our DFT code's match a calculation with all the electrons."}, "notes": ["A Bader charge is not an oxidation state: in a salt it's usually smaller, and in an alloy it also counts how the atoms share the space.", "Our own script averages the atoms' charges, and gives any maximum of the density on a bond between two like atoms of a non-metal or metalloid to those atoms.", "Electrons between the atoms, as in an electride, count as an atom's unless the density has a maximum there.", "The values leave out spin–orbit coupling.", "The remaining notes are on the crystal's structure and ground state.", "A real form can lie above another if it is made at high pressure or temperature. DFT can also misrank two forms, as r²SCAN puts rutile above anatase, and hcp Co above bcc.", "r²SCAN binds trivalent Yb too weakly, by about 0.6 eV for each Yb atom beyond its usual error, and divalent YbCl₂ by 0.4, in our tests against measurement."], "caution": "The crystal's structure or ground state is in some doubt; see the notes after the results.", "values": {"mean_charges_e": {"Yb": 1.56, "Ge": 0.91, "Se": -1.01}, "mean_basin_volumes_Å3": {"Yb": 17.1, "Ge": 15.0, "Se": 31.1}}, "structure": {"cell": {"a": 6.727, "b": 6.869, "c": 7.846, "beta": 106.76}, "sites": [["Yb", "2e", 0.2403, 0.25, 0.0635], ["Yb", "2e", 0.2203, 0.25, 0.5512], ["Ge", "2e", 0.7483, 0.25, 0.1854], ["Se", "2e", 0.5725, 0.25, 0.4076], ["Se", "2e", 0.5642, 0.25, 0.8768], ["Se", "4f", -0.0028, 0.5062, 0.246]], "relaxed_in": "r²SCAN+rVV10", "starting_structure": "a calculated one from the Materials Project"}, "ground_state": {"method": "r²SCAN+rVV10", "program": "our DFT code", "energy_above_hull_meV_per_atom": 135, "magnetic_order": "ferromagnetic", "kind_of_order_is_decided_in_this_method": false}, "notes_on_the_results": {"notes": ["The remaining notes are on the crystal's structure and ground state.", "Another structure of this formula, one built by analogy with a form of Sr₂GeSe₄, in space group Ama2, lies 45 meV per atom below the crystal.", "The magnetic order is undecided, since no order with opposed spins was tried. DFT often gives a metal weak moments that the real one lacks, so this one's may not be real.", "r²SCAN puts ytterbium's filled 4f states too high, which often closes a gap, and then makes its magnetic order unreliable. In that functional the crystal's electrons nearly fill whole bands, so the real one may well be a semiconductor.", "Its moment on Yb probably comes from its 4f states lying too high, since divalent Yb has none."]}, "run_times": {"this_property": ["Our DFT code, r²SCAN+rVV10 single point with Bader charges (14 atoms, 280 k-points, spin-polarised): 5.0 min on 16 vCPUs (AMD EPYC)."]}}